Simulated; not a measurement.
{"material": "amorphous SiO₂/largely crystalline HfO₂ with an oxide layer of 75% Nd and 25% Mo", "family": "dipole layers between amorphous silica and largely crystalline hafnia", "design": {"dopant": "Nd", "codopant": "Mo", "share": 25}, "added_cations_1e14_per_cm2": {"Mo": 1.81, "Nd": 5.44}, "method": "Learned potentials made this structure. NEP89 quenched the two films, and PET-MAD relaxed them, and then, with every mass set to 25 u, melted the middle of the stack at 5000 K, held it at 3200 K for 4.5 ps, cooled it to 1400 K in 9 ps and then to 100 K, and relaxed it. r²SCAN in our DFT code at 500 eV (PAW, Γ point, dipole correction) then relaxed it for up to 12 steps, towards 0.12 eV/Å. Atoms tagged 0 stayed where the potentials put them, and those tagged 2 moved as one body. The undoped stacks' and crystalline oxides' values were calculated beforehand in our DFT code, with the same PAW files. A threshold shift is the vacuum step of a blank, which is the same stack with a layer of HfO₂, less this stack's. The learned potential is poor for open 4f shells, so it melted La in place of Nd, and only the DFT relaxation tells the two apart. There Nd is trivalent, with its 4f electrons held in the core, so their levels are left out of the gap.", "check_against_measurements": "This method missed its check: for six elements, differences between mean shifts were 0.32 V off, where 0.25 was allowed and predicting no change gives 0.44. That supports a large change's direction, and not its size. The other quantities are unchecked. No measured shift was compared for Mo. No measured shift was compared for Nd.", "limits": "There is no silicon channel, gate metal or fixed charge, and the layer was put at the interface by hand. The potentials have no explicit long-range electrostatics. PET-MAD's energies favour large dipoles more than r²SCAN's do, so it probably exaggerates differences between layers. The slab's free faces can set its gap. The melt's height is fixed by an assumed volume for each oxide, which the added thickness mostly repeats.", "note": "This is one small glass. Its step scatters from glass to glass by 0.6 to 1.2 V, depending on the layer, so only the mean of many is a prediction. A state's shares are as our DFT code divides it among the atoms, and another division would give other shares.", "caution": "Some of these results are doubtful; see the notes after them.", "zero_of_the_shifts": "The blank only adds HfO₂ to HfO₂, which should shift nothing, yet its vacuum step lies 0.26 ± 0.05 V from that of the stack with no layer, for an unknown cause. So the zero of these shifts is unsure by about that much, and those from the blank were mostly more negative than the measured ones.", "threshold_shift_of_all_cells_V": {"mean": -0.444, "standard_error": 0.076, "cells": 126, "mean_from_the_stack_with_no_layer": -0.181}, "r2SCAN": {"vacuum_step_hafnia_less_silica_eV": -0.748, "slab_gap_eV": 3.355, "highest_filled_state_shares": {"O": 0.95, "Si": 0.0, "Hf": 0.05, "Nd": 0.0, "Mo": 0.0}, "lowest_empty_state_shares": {"O": 0.4, "Si": 0.0, "Hf": 0.03, "Nd": 0.03, "Mo": 0.54}, "threshold_shift_V": -0.618, "largest_force_left_eV_per_angstrom": 0.058, "dopants": {"Mo": {"effective_coordination_number": 3.85, "oxygen_bond_angstrom": 1.78, "share_of_its_oxygens_on_Si": 0.0, "share_of_its_oxygens_on_Hf": 0.5}, "Nd": {"effective_coordination_number": 5.45, "oxygen_bond_angstrom": 2.38, "share_of_its_oxygens_on_Si": 0.52, "share_of_its_oxygens_on_Hf": 0.38}}, "Si_O_Si_bridges": 43, "oxygens_on_one_Si": 10, "O_O_bonds": 0}, "structure_from_the_learned_potentials": {"cell_angstrom": [10.5, 10.5, 30.0], "elements": "O O O O O Si Si O Si Si Si Si O O O O O O Si O O O Si O Si Si O Si Si O O O O O O Si O O O O Si O O O O Si Si Si O O O Si Si Si O O O O O O O Si O O O Si O O Si Si O O Hf O O O Hf Hf O O O O Hf O O Hf O O Hf O Hf O O O Hf O O O O O Hf Hf O O O O O O O Hf O O O O O O O Hf Hf Hf Hf O O O O O Hf O O Hf Hf O O Hf Hf O O Hf Hf O Hf Hf O O O Nd O O Nd O Nd O O O O O Nd O O O Mo O Nd O Mo O Nd", "tags": "00011101110100101100001110110011101000110001010010101100001001111000111112211211212111211122221112222112222221121112112221112222221211211211122111111111111111111111111", "positions_angstrom": [[0.65, 7.372, 8.756], [7.923, 1.244, 8.985], [8.606, 9.774, 5.972], [2.436, 8.277, 12.161], [4.866, 8.785, 10.878], [7.985, 6.428, 10.113], [7.054, 9.508, 6.415], [6.664, 6.77, 11.058], [8.227, 2.816, 9.351], [5.255, 8.386, 14.081], [3.577, 5.791, 7.347], [3.681, 9.216, 11.83], [9.646, 9.429, 8.28], [1.666, 3.479, 5.42], [8.873, 7.871, 10.26], [0.365, 2.667, 7.518], [0.268, 3.493, 12.531], [1.59, 3.675, 10.177], [6.63, 6.561, 7.15], [2.725, 1.775, 7.042], [2.504, 6.864, 6.748], [7.392, 6.573, 8.595], [6.286, 6.15, 12.532], [0.854, 1.387, 11.398], [4.474, 3.818, 12.291], [6.426, 0.661, 8.722], [5.744, 0.662, 10.17], [0.432, 2.946, 11.032], [10.016, 9.482, 6.712], [9.395, 3.806, 5.647], [6.979, 3.075, 10.401], [9.626, 2.785, 10.118], [6.806, 8.811, 14.059], [0.58, 0.2, 6.529], [7.339, 1.027, 12.142], [1.262, 1.297, 7.531], [8.175, 3.65, 7.96], [7.003, 2.709, 5.721], [4.963, 2.3, 11.975], [1.846, 5.954, 11.401], [0.353, 3.848, 6.371], [1.536, 0.612, 8.96], [5.041, 6.431, 7.439], [3.362, 3.738, 13.405], [3.737, 4.37, 6.601], [3.002, 7.206, 15.474], [5.783, 1.675, 6.03], [3.136, 2.977, 6.036], [3.991, 4.532, 10.915], [4.432, 2.27, 5.303], [4.403, 9.576, 13.296], [7.929, 3.869, 6.374], [2.562, 4.98, 10.312], [1.456, 0.179, 10.504], [6.676, 9.743, 7.988], [6.801, 7.912, 6.245], [5.627, 1.62, 7.665], [6.175, 0.134, 5.588], [2.899, 6.082, 16.622], [0.434, 5.36, 6.988], [0.163, 8.031, 6.295], [10.181, 8.473, 9.474], [0.484, 9.379, 10.548], [5.106, 7.083, 13.079], [2.893, 0.02, 11.22], [0.928, 6.899, 7.201], [2.892, 5.455, 8.778], [7.207, 5.324, 6.263], [6.31, 1.835, 11.243], [1.629, 6.981, 12.674], [5.907, 4.582, 12.594], [0.1, 7.276, 13.06], [10.259, 2.585, 19.44], [1.496, 0.148, 22.684], [10.24, 8.253, 24.694], [3.956, 3.48, 17.67], [6.763, 7.87, 19.465], [3.243, 1.565, 23.168], [7.17, 2.139, 17.105], [10.266, 1.281, 21.043], [6.745, 0.195, 24.639], [10.117, 7.822, 16.908], [10.241, 6.813, 23.171], [6.768, 6.528, 21.074], [4.043, 1.963, 15.298], [8.47, 5.149, 20.539], [4.992, 7.928, 22.88], [5.293, 9.154, 18.866], [1.503, 10.392, 20.535], [4.993, 1.526, 19.148], [4.993, 9.401, 24.269], [8.504, 5.399, 22.685], [3.243, 0.196, 24.64], [8.49, 7.925, 22.883], [3.132, 2.525, 19.277], [3.209, 1.313, 21.023], [1.378, 3.842, 18.921], [6.739, 8.254, 24.697], [4.992, 2.679, 22.877], [6.744, 5.444, 24.64], [4.993, 4.151, 24.268], [1.469, 5.248, 20.527], [8.751, 2.208, 14.786], [10.246, 5.444, 24.644], [3.243, 5.446, 24.642], [3.244, 8.255, 24.695], [8.504, 0.148, 22.685], [1.495, 5.398, 22.685], [10.245, 0.193, 24.642], [10.097, 7.797, 19.239], [6.462, 4.029, 20.355], [8.493, 2.676, 22.882], [3.184, 6.534, 20.972], [3.219, 9.346, 20.449], [1.209, 6.483, 18.919], [1.492, 7.926, 22.884], [8.445, 6.495, 19.039], [0.651, 9.575, 16.719], [3.241, 6.816, 23.169], [6.74, 6.815, 23.171], [1.493, 9.401, 24.27], [8.412, 9.006, 19.021], [1.493, 1.313, 19.047], [1.148, 9.273, 18.648], [4.998, 0.152, 22.684], [10.245, 3.004, 24.692], [8.493, 9.4, 24.269], [6.741, 3.005, 24.693], [1.496, 2.676, 22.88], [1.495, 4.15, 24.269], [8.526, 10.349, 20.598], [3.245, 3.004, 24.694], [10.282, 9.222, 20.759], [4.941, 5.358, 20.606], [6.742, 1.566, 23.169], [10.196, 6.552, 20.984], [9.128, 10.424, 16.489], [8.496, 4.15, 24.269], [4.98, 10.425, 20.495], [6.845, 1.296, 20.965], [6.912, 2.396, 19.231], [10.244, 1.563, 23.168], [4.994, 5.401, 22.683], [3.352, 4.059, 20.518], [8.555, 3.719, 19.084], [9.044, 7.499, 14.73], [2.188, 8.479, 16.103], [8.723, 5.191, 10.72], [1.922, 1.868, 13.92], [1.021, 0.453, 15.357], [8.718, 4.186, 13.224], [2.397, 6.607, 14.096], [6.73, 9.261, 20.943], [8.63, 1.201, 19.071], [9.566, 5.327, 15.113], [10.268, 4.045, 20.872], [6.915, 9.307, 11.608], [10.07, 2.631, 17.208], [5.23, 6.481, 18.989], [7.631, 6.241, 13.398], [3.828, 3.612, 15.848], [1.949, 3.651, 15.573], [0.643, 5.105, 16.814], [4.522, 7.872, 15.426], [8.763, 1.676, 16.436], [5.112, 4.616, 15.344], [3.314, 7.805, 18.591]]}, "structure_after_r2SCAN": {"cell_angstrom": [10.5, 10.5, 30.0], "elements": "O O O O O Si Si O Si Si Si Si O O O O O O Si O O O Si O Si Si O Si Si O O O O O O Si O O O O Si O O O O Si Si Si O O O Si Si Si O O O O O O O Si O O O Si O O Si Si O O Hf O O O Hf Hf O O O O Hf O O Hf O O Hf O Hf O O O Hf O O O O O Hf Hf O O O O O O O Hf O O O O O O O Hf Hf Hf Hf O O O O O Hf O O Hf Hf O O Hf Hf O O Hf Hf O Hf Hf O O O Nd O O Nd O Nd O O O O O Nd O O O Mo O Nd O Mo O Nd", "tags": "00011101110100101100001110110011101000110001010010101100001001111000111112211211212111211122221112222112222221121112112221112222221211211211122111111111111111111111111", "positions_angstrom": [[0.65, 7.372, 8.756], [7.923, 1.244, 8.985], [8.606, 9.774, 5.972], [2.538, 8.235, 11.978], [4.913, 8.724, 10.649], [8.01, 6.436, 10.095], [7.054, 9.508, 6.415], [6.713, 6.79, 11.045], [8.225, 2.816, 9.359], [5.301, 8.361, 13.928], [3.577, 5.791, 7.347], [3.765, 9.182, 11.629], [9.646, 9.429, 8.28], [1.666, 3.479, 5.42], [8.876, 7.888, 10.25], [0.365, 2.667, 7.518], [0.307, 3.479, 12.51], [1.596, 3.649, 10.141], [6.63, 6.561, 7.15], [2.725, 1.775, 7.042], [2.504, 6.864, 6.748], [7.392, 6.573, 8.595], [6.312, 6.126, 12.484], [0.93, 1.386, 11.409], [4.513, 3.841, 12.25], [6.426, 0.661, 8.722], [5.725, 0.66, 10.157], [0.452, 2.923, 11.014], [10.016, 9.482, 6.712], [9.395, 3.806, 5.647], [6.972, 3.056, 10.402], [9.625, 2.745, 10.137], [6.872, 8.732, 13.876], [0.58, 0.2, 6.529], [7.319, 0.975, 12.106], [1.262, 1.297, 7.531], [8.175, 3.65, 7.96], [7.003, 2.709, 5.721], [4.94, 2.298, 11.963], [1.796, 5.925, 11.358], [0.353, 3.848, 6.371], [1.536, 0.612, 8.96], [5.041, 6.431, 7.439], [3.43, 3.878, 13.394], [3.737, 4.37, 6.601], [3.019, 7.252, 15.365], [5.783, 1.675, 6.03], [3.136, 2.977, 6.036], [3.988, 4.528, 10.882], [4.432, 2.27, 5.303], [4.559, 9.555, 13.053], [7.929, 3.869, 6.374], [2.553, 4.963, 10.292], [1.491, 0.172, 10.493], [6.676, 9.743, 7.988], [6.801, 7.912, 6.245], [5.627, 1.62, 7.665], [6.175, 0.134, 5.588], [2.934, 6.055, 16.436], [0.434, 5.36, 6.988], [0.163, 8.031, 6.295], [10.196, 8.485, 9.475], [0.491, 9.393, 10.549], [5.092, 7.014, 13.005], [2.966, 0.003, 11.098], [0.928, 6.899, 7.201], [2.892, 5.455, 8.778], [7.207, 5.324, 6.263], [6.292, 1.816, 11.245], [1.638, 7.037, 12.558], [5.972, 4.551, 12.496], [0.127, 7.436, 12.901], [10.05, 2.634, 19.117], [1.28, 0.189, 22.361], [10.024, 8.294, 24.371], [3.941, 3.599, 17.518], [6.543, 7.913, 19.15], [3.027, 1.606, 22.844], [6.97, 2.12, 16.793], [10.056, 1.327, 20.714], [6.529, 0.236, 24.315], [10.036, 7.882, 16.608], [10.025, 6.854, 22.847], [6.554, 6.564, 20.755], [4.065, 2.065, 15.181], [8.248, 5.189, 20.215], [4.776, 7.969, 22.557], [5.06, 9.19, 18.578], [1.283, 10.444, 20.228], [4.777, 1.529, 18.841], [4.777, 9.442, 23.946], [8.288, 5.441, 22.361], [3.026, 0.237, 24.317], [8.273, 7.967, 22.559], [2.937, 2.561, 18.983], [2.984, 1.369, 20.705], [1.199, 3.876, 18.614], [6.523, 8.295, 24.374], [4.776, 2.72, 22.554], [6.528, 5.485, 24.316], [4.777, 4.192, 23.944], [1.266, 5.277, 20.217], [8.601, 2.25, 14.521], [10.029, 5.486, 24.321], [3.027, 5.487, 24.319], [3.027, 8.297, 24.371], [8.288, 0.189, 22.361], [1.279, 5.439, 22.362], [10.029, 0.235, 24.319], [9.893, 7.838, 18.942], [6.239, 4.06, 20.026], [8.277, 2.718, 22.559], [2.969, 6.581, 20.631], [3.008, 9.398, 20.204], [1.008, 6.508, 18.606], [1.276, 7.967, 22.56], [8.238, 6.533, 18.728], [0.605, 9.631, 16.482], [3.025, 6.857, 22.846], [6.524, 6.856, 22.847], [1.277, 9.442, 23.946], [8.205, 9.042, 18.702], [1.292, 1.346, 18.706], [0.981, 9.291, 18.425], [4.781, 0.193, 22.36], [10.028, 3.045, 24.368], [8.277, 9.441, 23.946], [6.525, 3.046, 24.37], [1.279, 2.718, 22.557], [1.279, 4.191, 23.946], [8.314, 10.392, 20.269], [3.029, 3.045, 24.37], [10.057, 9.265, 20.461], [4.736, 5.375, 20.282], [6.526, 1.608, 22.845], [9.986, 6.597, 20.665], [9.103, 10.493, 16.202], [8.28, 4.191, 23.945], [4.773, 10.455, 20.185], [6.649, 1.337, 20.63], [6.686, 2.43, 18.893], [10.028, 1.604, 22.844], [4.778, 5.442, 22.36], [3.131, 4.091, 20.239], [8.331, 3.747, 18.791], [9.057, 7.497, 14.527], [2.205, 8.472, 16.088], [8.741, 5.176, 10.668], [1.936, 2.011, 13.839], [1.111, 0.431, 15.124], [8.744, 4.199, 13.136], [2.365, 6.693, 13.997], [6.526, 9.297, 20.631], [8.435, 1.238, 18.723], [9.634, 5.33, 14.894], [10.062, 4.091, 20.544], [6.896, 9.3, 11.498], [9.885, 2.729, 16.909], [5.017, 6.524, 18.695], [7.632, 6.187, 13.364], [3.868, 3.724, 15.693], [1.939, 3.658, 15.454], [0.664, 5.144, 16.574], [4.519, 7.952, 15.273], [8.602, 1.712, 16.178], [5.225, 4.673, 15.264], [3.1, 7.835, 18.439]]}, "notes_on_the_results": {"known_limit": "Where our DFT code holds a lanthanide's 4f shell in the core, it uses pslibrary's PAW files with an added f projector. That projector was set by agreement with VASP, so a repeat in VASP isn't wholly independent. "}, "run_times": ["melt and quench of 2 cells with the learned potential PET-MAD, 64 runs (167 atoms): 3,159 to 6,174 s each on 4 vCPUs (AMD EPYC).", "r²SCAN relaxation in our DFT code, 128 runs (167 atoms): 173 to 892 s each on 16 vCPUs (AMD EPYC, Intel Xeon).", "HSE06 single point in our DFT code, 4 runs (167 atoms): 528 to 905 s each on 16 vCPUs (AMD EPYC)."]}